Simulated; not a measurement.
{"fragment": "SiHBr", "formula": "SiHBr", "face": "TiSi(210)", "about": "Part of a network of reactions for the thermal atomic layer deposition of TiSi on itself. The slab was cut from the crystal at rev-vdW-DF2's lattice (a = 6.520, b = 3.632, c = 4.994 Å), and is 8.2 Å thick, with its lowest 56% of atoms held and Si outermost. In rev-vdW-DF2 it had the lowest surface energy of 38 endings of 9 low-index faces that aren't polar, each in its smallest cell, at chemical potentials midway between those of the film's equilibria with its two neighbouring solids. In rev-vdW-DF2's tests of this slab with Cl, CO and an adatom, a finer k-mesh than the energies' moved an energy of adsorption by up to 0.005 eV (0.3%), a wider cell (where the site was the same) by 0.006 eV (0.4%), and more held layers by 0.03 eV (1.6%), where the percentages are of those energies' mean size.", "method": "Plane-wave PAW DFT. rev-vdW-DF2 made the structures and vibrations, from starts that learned potentials proposed, and r²SCAN+rVV10, optB88-vdW and RPBE are single points on those structures. optB88-vdW is close kin to rev-vdW-DF2, so their agreement shows little, and RPBE has no dispersion, so it binds large fragments too weakly. A star marks what is adsorbed. Each fragment is alone in its cell on a clean face, where a film that grows is crowded and rough. Energies are electronic, with no zero-point energy unless they say so. The slab is Ti32Si32, with its lowest 36 atoms held, in a cell of 0.97 nm² by 25 Å, with a dipole correction. Its k-mesh is 2×2 shifted for structures and 3×3 shifted for energies, which are extrapolated from a Gaussian smearing of 0.2 eV. Each energy had a search for lower electronic states. rev-vdW-DF2's also tested for a magnet, and the other methods have spin only where it found one. Free molecules and solids were relaxed in rev-vdW-DF2 too, in cells and meshes of their own, and each method has one cutoff for them and the slab. Atoms count as bonded within 1.22 times the sum of their covalent radii plus 0.1 Å, and hollows of different stacking aren't told apart. Wavenumbers are with the slab held still, so by the reduced mass the stretch of a bond to one of its atoms is too low, by up to about half where that atom is much the lighter.", "search": "The learned potential PET-MAD relaxed 40 starts, which were made by docking it at random sites. It then tried 16 changes to the lowest. Another learned potential relaxed 96 more starts. DFT relaxed 5 of the proposed structures.", "known_errors": ["Against 9 binding energies of H, O and small molecules on Ru, Rh and Ir, derived from measurements, the mean absolute error was 0.33 eV (29% of the mean size) in rev-vdW-DF2, 0.49 (43%) in r²SCAN+rVV10, 0.33 (29%) in optB88-vdW and 0.29 (25%) in RPBE. In rev-vdW-DF2, all of them were too strong. RPBE's error is mostly that of NH₃ and two alkanes, which it binds too weakly or not at all. In rev-vdW-DF2, 7 differences between them of over 0.2 eV (0.61 on average) were 25% off, and 100% had the right sign. So rev-vdW-DF2 missed our pass mark (0.2 eV and 25%, with differences under 50% off and 85% right in sign). Trends between faces are barely tested. No measured case had a halogen, a precursor or a large ligand, or was on Mo or a compound.", "A random 75 early fragments were searched again, about three times as hard and from another seed. In rev-vdW-DF2 that found a state over 0.1 eV lower (3% of a mean formation energy) in 6 of them, by at most 0.8 eV. The larger ones among them had had about 50 to 65 starts on PET-MAD, where later ones have 112."], "first_starts_that_became_something_else_on_PET-MAD": {"SiH* + Br*": 4}, "formation_energy_eV": {"reaction": "SiH4(g) + HBr(g) → SiHBr* + 2 H2(g)", "rev-vdW-DF2": -1.77, "r²SCAN+rVV10": -1.66, "optB88-vdW": -1.69, "RPBE": -0.91, "range": "0.86 eV, 57% of their mean size (0.11 eV without RPBE)", "signs": "agree"}, "in_rev-vdW-DF2": {"bonded": "Si to 1 Si and 2 Ti; H to 1 Ti; Br to 1 Ti", "bonds_to_the_slab_Å": {"Si1–Ti(s)": [2.58, 2.62], "Si1–Si(s)": [2.59], "H2–Ti(s)": [1.96], "Br3–Ti(s)": [2.63]}, "own_bonds_Å": {"Si1–H2": 1.58, "Si1–Br3": 2.54}, "bader_charge_e": -0.63, "bader_charges_e": {"Si1": 0.57, "H2": -0.64, "Br3": -0.56}, "work_function_eV": {"clean": 4.59, "with_it": 4.75}, "d_band_centre_of_the_bonded_atoms_when_clean_eV": 1.03, "largest_move_of_a_slab_atom_Å": 0.22, "wavenumbers_cm-1": "55 77 114 171 226 253 595 1011 1639", "poses_and_their_eV_above_it_on_the_structures_mesh": [["Si to 1 Si and 2 Ti; H to 1 Ti; Br to 1 Ti", 0.0], ["Si to 1 Si and 2 Ti; Br to 1 Ti", 0.06], ["Si to 1 Si and 2 Ti; Br to 1 Ti", 0.11], ["Si to 1 Si and 2 Ti; Br to 1 Ti", 0.15], ["Si to 1 Si and 2 Ti; H to 1 Ti", 0.23]], "structure_Å": "Si1 0.00 0.00 1.32; H2 1.57 -0.06 1.15; Br3 0.16 -2.35 2.25; Si(s) -0.80 -1.18 -0.84; Ti(s) 1.54 0.05 -0.81; Ti(s) -1.40 1.38 -0.34; Ti(s) 0.84 -3.01 -0.20"}, "run_times": ["a search for a fragment's poses with the learned potential PET-MAD (67 atoms): 121 s on 16 vCPUs (Intel Xeon).", "relaxations with a learned potential, and not DFT (67 atoms): 9 s on one shared H100.", "rev-vdW-DF2 relaxation of a slab, 6 runs (64 to 67 atoms): 52 to 174 s each on 16 vCPUs (AMD EPYC, Intel Xeon).", "rev-vdW-DF2 single point on a slab, with a search for lower electronic states, 3 runs (64 to 67 atoms): 60 to 346 s each on 16 vCPUs (AMD EPYC, Intel Xeon).", "r²SCAN+rVV10 single point on a slab, with a search for lower electronic states, 2 runs (64 to 67 atoms): 100 to 346 s each on 16 vCPUs (AMD EPYC, Intel Xeon).", "optB88-vdW single point on a slab, with a search for lower electronic states, 2 runs (64 to 67 atoms): 38 to 72 s each on 16 vCPUs (AMD EPYC, Intel Xeon).", "RPBE single point on a slab, with a search for lower electronic states, 2 runs (64 to 67 atoms): 28 to 32 s each on 16 vCPUs (AMD EPYC, Intel Xeon).", "rev-vdW-DF2 force constants of an adsorbate by finite differences in the DFT code (67 atoms): 173 s on 16 vCPUs (AMD EPYC)."]}